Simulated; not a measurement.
{"formula": "CePr3Pm2N6", "space_group": "C2/m", "property": "plasma frequency and Fermi velocity", "method": {"name": "r²SCAN", "program": "Our DFT code and BoltzTraP2 26.3.1", "known_error": "In our tests on 28 metals, its plasma frequencies missed the measured ones by 13% in the median and were mostly too high, most of all in the magnets Fe and FeSn, at 1.7 and 2.6 times the measured."}, "notes": ["BoltzTraP2 interpolated the bands from 831 irreducible k-points. The sums over the Fermi surface are at 300 K, without spin–orbit coupling. The plasma frequency is Drude's, unscreened. All electrons are taken to have one mean free path λ, which isn't calculated. Correlations that make electrons heavier are left out.", "Where Ce's 4f states lie at the Fermi level, their correlation can make the real velocity and plasma frequency far lower.", "The remaining notes are on the crystal's structure and ground state.", "Pr and Pm are calculated as trivalent, with their 4f electrons held in the core, so those moments and levels are left out. Their PAW files are pslibrary's, regenerated with an added f projector that was set by agreement with VASP.", "r²SCAN leaves the 4f electron of trivalent Ce at the Fermi level, which can make an insulator a metal. A partly filled 4f shell has several states in r²SCAN, and a calculation can end in one that is up to 0.1 eV per atom above the lowest."], "structure": {"cell": {"a": 6.289, "b": 10.892, "c": 6.299, "beta": 109.43}, "sites": [["Ce", "2a", 0, 0, 0], ["Pr", "2d", 0, 0.5, 0.5], ["Pr", "4h", 0, 0.1665, 0.5], ["Pm", "4g", 0, 0.3334, 0], ["N", "4i", 0.2435, 0, 0.7607], ["N", "8j", 0.2411, 0.1615, 0.239]], "relaxed_in": "r²SCAN", "starting_structure": "a calculated one from the Alexandria database"}, "values": {"plasma_frequency_eV": 2.83, "rms_fermi_velocity_1e5_m_per_s": 4.81, "resistivity_times_mean_free_path_1e-16_ohm_m2": 30.1, "lowest_plasma_frequency_eV": 2.71, "highest_plasma_frequency_eV": 2.96, "resistivity_times_mean_free_path_along_best_axis_1e-16_ohm_m2": 27.4, "resistivity_times_mean_free_path_along_worst_axis_1e-16_ohm_m2": 32.7}, "ground_state": {"method": "r²SCAN", "program": "our DFT code", "energy_above_hull_meV_per_atom": 0, "magnetic_order_without_the_4f_moments_of_Pr_and_Pm": "none"}, "notes_on_the_results": {"notes": ["The plasma frequency is 2.96 eV at 3° from the normal to the bc plane, 2.82 along b and 2.71 at 3° from c, with a root mean square of 2.83. On their own k-mesh, these sums have 0.23 states per eV and atom at the Fermi level.", "The resistivity times λ is 27.4 × 10⁻¹⁶ Ω m² at 6° from the normal to the bc plane, 30.6 along b and 32.7 at 6° from c, with a harmonic mean of 30.1.", "The remaining notes are on the crystal's structure and ground state.", "The ground state's Fermi level lies about 0.9 eV above a gap of about 0.3 eV, with 1 electron between them for every 12 atoms."]}, "run_times": {"this_property": ["Our DFT code, r²SCAN single point with band energies, 5 runs (12 atoms, 240 k-points): from 13 s (bands at 320 k-points) to 27 s (bands at 831 k-points) on 16 vCPUs, summing to 1.7 min.", "BoltzTraP2, band interpolation and Boltzmann transport, 3 runs (12 atoms, 4 bands): from 3 s (129 irreducible k-points) to 5 s (831 irreducible k-points) on 4 vCPUs (Intel Xeon), summing to 11 s.", "Together these used 27 vCPU-minutes."]}}